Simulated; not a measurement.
{"formula": "Cd7ZnTe8", "space_group": "F-43m", "property": "second-order optical susceptibility", "method": {"name": "r²SCAN perturbation theory to third order, for the electrons at low frequency with the ions held, on the structure from r²SCAN+rVV10", "program": "The DFT code, with our own scripts for the figures over directions", "known_error": "In our tests on CdTe, ZnGeP₂, GaAs and ZnO, whose gaps in r²SCAN are under 1.5 eV, the largest entries were 1.2, 1.2, 1.35 and 3.2 times those measured with infrared light (ZnO's by Zu et al., arXiv:2304.14532), and a smaller entry was far rougher."}, "notes": ["The response has local fields but no excitons, and keeps r²SCAN's own gap, which is about 1.2 eV on its k-mesh, though a mesh can miss the band edges.", "d is half of χ⁽²⁾, in Voigt's notation with x, y and z along a, b and c. Symmetry, and Kleinman's at low frequency, gives the entries that aren't listed, and all change sign in the inverted crystal.", "A powder's d is Kurtz and Perry's root mean square over orientations, which ignores phase matching. The largest d is a size, without its sign.", "A direction in square brackets is a lattice vector's.", "The values leave out spin–orbit coupling.", "The remaining notes are on the crystal's structure and ground state.", "Without spin–orbit coupling, a narrow gap in r²SCAN+rVV10 of a compound of Sb, Te, Hg or Tl can be too wide as well as too narrow.", "With spin–orbit coupling a gap in r²SCAN+rVV10 is usually too narrow, so it needn't be nearer the real one than the gap without."], "caution": "The crystal's structure or ground state is in some doubt; see the notes after the results.", "values": {"powder_d_pm_per_V": 56.6, "largest_d_with_pump_and_harmonic_polarised_alike_pm_per_V": 77.3, "light_polarised_for_that_d": "along [111]", "d_pm_per_V": {"d14": -67.0}, "refractive_index": 2.749, "miller_ratio_pm_per_V": 0.201}, "structure": {"cell": {"a": 12.924}, "sites": [["Cd", "4a", 0, 0, 0], ["Cd", "24g", 0.0015, 0.25, 0.25], ["Zn", "4b", 0.5, 0.5, 0.5], ["Te", "16e", 0.3804, 0.3804, 0.3804], ["Te", "16e", 0.8749, 0.8749, 0.8749]], "relaxed_in": "r²SCAN+rVV10", "starting_structure": "an ordered model of a disordered alloy, made by putting other elements into a structure from the Materials Project or the Crystallography Open Database and relaxing it with the learned potential PET-OMat"}, "ground_state": {"method": "r²SCAN+rVV10", "program": "dft", "energy_above_hull_meV_per_atom": 7, "magnetic_order": "none"}, "notes_on_the_results": {"notes": ["Miller's ratio is the powder's d over the cube of the mean linear susceptibility. The run bounds its own numerical error at 0.14 pm/V in an entry of d.", "The remaining notes are on the crystal's structure and ground state.", "The ground state's band edges weren't searched for again with spin–orbit coupling, so its gap with that may be too wide."]}, "run_times": {"this_property": ["r²SCAN DFPT Raman tensors and χ⁽²⁾ with their ground state (16 atoms, 3×3×3 k-mesh, 6×6×6 k-mesh for the density and further k-points of its own for the field's response): 14 min on 16 vCPUs (AMD EPYC)."]}}